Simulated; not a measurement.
{"formula": "Mn2GeS4", "space_group": "Pnma", "property": "orbital make-up of the electronic states", "method": {"name": "r²SCAN, with Löwdin's projections of the states", "program": "our DFT code", "known_error": "In our tests on 61 crystals, our DFT code and VASP agreed within 0.05 eV on a centre and 1 point on a share nine times in ten, but another choice of orbitals often changes a share by 10 to 60% of itself, and typically moves a centre by 0.1 eV, or by 0.3 for an early metal's d and 0.7 for a metal's p."}, "notes": ["Our DFT code projects the states on free atoms' orbitals, made orthogonal by Löwdin's method, and our own script averages over energy, so counts and shares are approximate.", "A shell's centre is the mean energy of the middle 80% of its filled states, over all its element's atoms, and its marks are the means around their 10% and 90% points. Its count includes its share of the bonds, so a formally empty shell has one too.", "Energies are from the valence-band top, and states are counted down to −12 eV, or −17 for Ge 4s, Ge 4p and S 3p. A shell may have gaps between its marks, so its centre is a mean and needn't be a level. Weight in a distant band can pull a mark far out, and the centre too.", "The shares of the highest filled and the lowest empty state are means over any states that are degenerate with them. Those within 0.3 eV can differ, since a flatter band nearby can outweigh that state.", "The rest of the states lies in shells that aren't named, such as most elements' outer s, or in no orbital, as between the atoms. Most metals' empty p shells aren't projected on, so their neighbours' counts and shares take in part of that weight.", "The remaining notes are on the crystal's structure and ground state.", "r²SCAN can choose the wrong magnetic order, or give one to a crystal that really has none."], "caution": "The crystal's structure or ground state is in some doubt; see the notes after the results.", "structure": {"cell": {"a": 12.717, "b": 7.403, "c": 6.021}, "sites": [["Mn", "4a", 0, 0, 0], ["Mn", "4c", 0.2287, 0.25, 0.4933], ["Ge", "4c", 0.4105, 0.25, 0.9146], ["S", "4c", 0.0702, 0.25, 0.7426], ["S", "4c", 0.4073, 0.25, 0.2789], ["S", "8d", 0.1677, 0.5157, 0.2495]], "relaxed_in": "r²SCAN", "starting_structure": "a calculated one from the Materials Project"}, "values": {"filled_shells": {"Mn 3d": {"electrons_per_atom": 5.3, "centre_eV": -2.95, "lower_mark_eV": -4.5, "upper_mark_eV": -1.0}, "Ge 4s": {"electrons_per_atom": 1.2, "centre_eV": -10.99, "lower_mark_eV": -15.1, "upper_mark_eV": -7.2}, "Ge 4p": {"electrons_per_atom": 2.2, "centre_eV": null, "lower_mark_eV": null, "upper_mark_eV": -3.2}, "S 3p": {"electrons_per_atom": 4.8, "centre_eV": -3.47, "lower_mark_eV": -6.0, "upper_mark_eV": -1.2}}, "shares_within_0.3_eV_of_the_valence_band_top_percent": {"S 3p": 66, "Mn 3d": 31, "Ge 4p": 1, "the rest": 2}, "shares_within_0.3_eV_of_the_conduction_band_bottom_percent": {"Mn 3d": 39, "S 3p": 27, "Ge 4s": 19, "Ge 4p": 2, "the rest": 13}, "shares_of_the_highest_filled_state_percent": {"S 3p": 69, "Mn 3d": 30, "the rest": 1}, "shares_of_the_lowest_empty_state_percent": {"Mn 3d": 35, "S 3p": 29, "Ge 4s": 21, "Ge 4p": 2, "the rest": 13}}, "ground_state": {"method": "r²SCAN", "program": "our DFT code", "energy_above_hull_meV_per_atom": 0, "magnetic_order": "antiferromagnetic"}, "notes_on_the_results": {"notes": ["Part of Ge 4p lies far down, among the s bands, which pull its lower mark down to −13.5 eV, and can pull its centre too, which comes out at −7.49 eV, so neither is given as a value.", "The remaining notes are on the crystal's structure and ground state.", "Without a U, the gap in r²SCAN of a compound with moments on an open d shell can be several times too narrow."]}, "run_times": {"this_property": ["Our DFT code, r²SCAN single point with density of states (28 atoms, 48 k-points, 360-point k-mesh for the density of states, spin-polarised): 2.8 min on 16 vCPUs (AMD EPYC)."]}}